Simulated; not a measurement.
{"formula": "Ag2GaAlO4", "space_group": "P-3m1", "property": "point defect", "of": {"defect": "Ag vacancy"}, "method": {"name": "HSE06 supercell at one k-point, with the atoms held where r²SCAN left them after a search in PBEsol, and corrected for its size", "program": "VASP 6.6.1, with our DFT code for the band gap and the permittivities, and pydefect 0.10.1 for the correction", "known_error": "This sort of defect wasn't checked systematically, but donors' levels deeper than 0.1 eV were 0.3 eV from measured ones on average, and anion vacancies' 0.5 eV."}, "notes": ["Charges from +1 to −1 were calculated, in a supercell of 96 atoms whose images lie 10.2 Å apart. There, at one mean-value k-point, away from Γ, VASP relaxed seven defect structures with PBEsol, and then, with r²SCAN, the best at each charge that the defect held. A relaxation stops, often at its first step in the second functional, once it is predicted to gain under 4 meV more in the first or 8 meV in the second, and that gain is counted. One that runs out of steps may have up to 50 meV left. The size correction (after Kumagai and Oba) uses a static permittivity of 8.2 to 11.4 by axis.", "The remaining notes are on the crystal's structure and ground state.", "r²SCAN puts Cu's and Ag's filled d levels too high, so such a compound's gap is typically 0.8 to 1.5 eV too narrow, and can close."], "caution": "Some of these results are doubtful; see the notes after them.", "structure": {"cell": {"a": 2.931, "c": 12.349}, "sites": [["Ag", "2d", "1/3", "2/3", 0.253], ["Ga", "1a", 0, 0, 0], ["Al", "1b", 0, 0, 0.5], ["O", "2d", "1/3", "2/3", 0.0827], ["O", "2d", "1/3", "2/3", 0.4238]], "relaxed_in": "r²SCAN", "starting_structure": "a calculated one from the Open Quantum Materials Database"}, "values": {"host_band_gap_eV": 2.42, "stable_charges": [0, -1], "transition_levels": [{"charges": "0/-1", "above_valence_band_eV": null, "below_conduction_band_eV": null}]}, "ground_state": {"method": "r²SCAN", "program": "our DFT code", "energy_above_hull_meV_per_atom": 8, "magnetic_order": "none"}, "notes_on_the_results": {"notes": ["VASP then ran HSE06 on four of the defect's structures and on the perfect cell, with the atoms held. Those are the states that were stable in r²SCAN or might become so, and the hybrid hasn't tested any other charge. The valence-band top is the perfect cell's highest level, moved by r²SCAN's step from its k-point to the true top, and the gap of 2.4 eV is HSE06's by our DFT code.", "A carrier is widely spread in the hybrid. In so small a cell its exchange with itself and the size correction then make its level too deep, so that isn't settled. In our tests such acceptors came out 0.15 to 0.35 eV deeper than measured.", "As the Fermi level rises through the gap, the defect's charge goes from 0 to −1. (0/−1) isn't settled, and came out 0.27 eV above the valence-band top and 2.15 eV below the conduction-band bottom. No positive state was found to be stable in the gap (though the crossing (+1/0) lies only 0.05 eV inside the valence band).", "Counting from the valence-band top, the study from r²SCAN's energies, in the same gap, has (0/−1) at 0.12 eV.", "At a charge of −1, its 2 nearest O (at first 2.11 Å away) move by under 0.05 Å on average. At a charge of 0, with one unpaired electron and 42% of the atoms' spin on eight Ag, its 2 nearest O (at first 2.11 Å away) move by under 0.05 Å on average.", "At a charge of 0 a carrier has a wide orbital, which in so small a cell gains up to 0.12 eV too much by exchange with itself, so it may be bound that much less.", "HSE06 often makes so wide a gap too narrow, by a few tenths of an eV or, in the widest, by over 2 eV, so levels may lie further from one edge or both than is given, and one just inside the true gap may be missed."]}, "run_times": {"this_property": ["Our DFT code, r²SCAN single point (8 atoms, 128 k-points): 5 s on 4 vCPUs (AMD EPYC).", "Our DFT code, HSE06 single point with band energies (8 atoms, 225 k-points, bands at 3 k-points): 62 s on 16 vCPUs (AMD EPYC).", "Our DFT code, r²SCAN single point with band energies (8 atoms, 225 k-points, bands at 4 k-points): 7 s on 4 vCPUs (AMD EPYC).", "Our DFT code, r²SCAN DFPT Γ-point phonons, permittivity and Born charges with their ground state (8 atoms, 225 k-points, further k-points of its own for the field's response): 18 s on 16 vCPUs (AMD EPYC).", "pydefect, finite-size charge corrections, 13 runs: 2 to 4 s each on 4 vCPUs, summing to 34 s.", "Its runs, timed or not, include those on the perfect crystal, and the semilocal search for the defect's structures."]}}